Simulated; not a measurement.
{"formula": "NaAg2CeCl8", "space_group": "P2/m", "property": "refractive index and optical absorption", "method": {"name": "r²SCAN+rVV10 by independent particles, moved to HSE06's gap, without excitons, local fields, phonons or spin–orbit coupling", "program": "dft", "known_error": "We have no test on magnets, and in our tests on 54 other crystals with direct gaps over 1.2 eV, it missed the refractive index measured below the gap by 3% on average."}, "notes": ["In a magnet one shift for all transitions is crude, and those within an ion's own shell, which colour many such crystals, are missing. r²SCAN+rVV10 misplaces the f levels of Ce, so the transitions from or to them are unreliable.", "The onsets share the error of HSE06's gap. We have no test on such magnets, and in our tests on 44 magnetic insulators of 3d metals HSE06 missed the measured gap by 0.7 eV on average.", "The remaining notes are on the crystal's structure and ground state.", "r²SCAN+rVV10 can choose the wrong magnetic order, or give one to a crystal that really has none."], "caution": "Some of these results are doubtful; see the notes after them.", "values": {"refractive_index_at_long_wavelengths": 3.18, "electronic_permittivity": 10.1, "refractive_index_at_589_nm": 2.01, "refractive_index_at_589_nm_by_polarisation": {"along b": 2.03, "nearly perpendicular to the bc plane": 2.01, "at 3° from c": 2.01}, "birefringence_at_long_wavelengths": 2.291, "birefringence_at_589_nm": 0.027, "abbe_number": null, "onset_of_direct_absorption_at_1_per_μm_eV": 0.47, "onset_above_band_gap_eV": 0.16, "onset_of_direct_absorption_at_10_per_μm_eV": 0.47, "direct_absorption_at_589_nm_per_μm": 22, "efficiency_of_an_ideal_solar_cell_0.5_μm_thick_by_direct_absorption_percent": 4.4}, "structure": {"cell": {"a": 6.083, "b": 7.798, "c": 6.531, "beta": 94.06}, "sites": [["Na", "1a", 0, 0, 0], ["Ag", "2l", 0.5, 0.2361, 0.5], ["Ce", "1b", 0, 0.5, 0], ["Cl", "2m", 0.2537, 0, 0.3579], ["Cl", "2n", 0.271, 0.5, 0.3502], ["Cl", "4o", 0.2399, 0.2621, 0.8477]], "relaxed_in": "r²SCAN+rVV10", "starting_structure": "a calculated one from the Alexandria database"}, "ground_state": {"method": "r²SCAN+rVV10", "program": "dft", "energy_above_hull_meV_per_atom": 42, "magnetic_order": "antiferromagnetic", "kind_of_order_is_decided_in_this_method": false}, "notes_on_the_results": {"notes": ["Every transition is moved up by 0.19 eV, which makes the least direct gap 0.47 eV, as in HSE06. The band gap in HSE06 is 0.30 eV, and without phonons nothing is absorbed between the two.", "The transition across r²SCAN+rVV10's least direct gap is weak: its Kane energy 2|p|²/m is 0.06 eV, as a mean over polarisations. No transition at that point up to 3.0 eV higher has a mean Kane energy of 1 eV. But absorption is strong just above that gap, so the transition across the least direct gap doesn't describe the edge.", "Some polarisation reaches 1 per μm at 0.47 eV, and at 0.61 eV all of them do, a spread of 0.15 eV. The first polarisation lies along b and the last at 37° from c, 90° apart.", "Up to 7 eV, the mean ε₂, smoothed by 0.1 eV, has 5 peaks, of which the lowest in energy and the most prominent are 1.9 at 1.2 eV, 4.1 at 2.0 eV, 1.1 at 5.4 eV and 2.8 at 6.6 eV.", "Light of 589 nm lies above the direct gap, so the index there is the real part of a complex one, which we haven't tested and which can change fast with the wavelength. The mean index doesn't rise from 656 nm to 486, where it is 2.65 and 1.96, so it has no Abbe number.", "Sunlight (AM1.5G) offers 68.9 mA/cm² above the band gap of 0.30 eV, of which a film 500 nm thick on a mirror, with no reflection at its front, absorbs 58.9 by direct transitions. With only the radiative loss of a perfect absorber with that gap, a film's efficiency would be 4.4%.", "Where absorption is strong near so narrow a direct gap, a small error in that gap changes the index greatly, even at long wavelengths. So the index, the permittivity and any birefringence may be far off.", "The remaining notes are on the crystal's structure and ground state.", "The magnetic order is undecided, since the lowest states are too close to rank with confidence.", "In r²SCAN+rVV10, a gap as narrow as this crystal's is often half the real one, or less."]}, "run_times": {"this_property": ["HSE06 single point with band energies, 2 runs (24 atoms, 18 k-points, spin-polarised): 15 min (bands at 6 k-points) and 16 min (bands at 8 k-points) on 32 vCPUs (Intel Xeon).", "PBEsol+U single point (24 atoms, 4 k-points, spin-polarised): 24 s on 4 vCPUs (Intel Xeon).", "HSE06 single point (24 atoms, 18 k-points, spin-polarised): 5.7 min on 32 vCPUs (Intel Xeon).", "r²SCAN+rVV10 single point with independent-particle optics, 2 runs (24 atoms, 144 k-points, spin-polarised): 4.0 min (1 k-point for the optics, 55 empty bands) and 87 min (136 empty bands, k·p interpolation between the k-points) on 16 vCPUs (Intel Xeon).", "Together these used 43 vCPU-hours."]}}